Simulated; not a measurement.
{"formula": "MgZnTe2", "space_group": "P-4m2", "property": "shifts of the vibrations at Γ with pressure", "method": {"name": "harmonic modes at Γ, from force constants by displacements in r²SCAN+rVV10, in cells with 2% less and more volume, with the shape and atoms relaxed", "program": "The DFT code, with our own scripts for the modes and their slopes", "known_error": "In our tests on 14 insulators without moments, half of 62 measured slopes, all under 10 cm⁻¹ per GPa, were met within 0.4, and nine in ten within 1.1."}, "notes": ["A Grüneisen parameter is −d ln ν/d ln V, and a slope is that times the frequency over the bulk modulus, both at zero pressure and 0 K.", "In our tests, two codes' Grüneisen parameters differed by up to 0.15 for lines above 170 cm⁻¹, and mostly by up to 0.4 for those from 90 to 150, and none under 90 was compared. For a line near 90 cm⁻¹ that pressure softens fast, they were −5.9 and −4.4.", "Polar modes are taken at their transverse frequencies.", "The values leave out spin–orbit coupling.", "The remaining notes are on the crystal's structure and ground state.", "The gap in r²SCAN+rVV10 is typically 20 to 30% too narrow, by our tests.", "With spin–orbit coupling a gap in r²SCAN+rVV10 is usually too narrow, so it needn't be nearer the real one than the gap without."], "caution": "The crystal's structure or ground state is in some doubt; see the notes after the results.", "values": {"highest_mode_slope_cm-1_per_GPa": 8.5, "highest_mode_gruneisen_parameter": 1.36, "least_gruneisen_parameter_of_modes_from_50_cm-1": -2.1, "modes": [{"frequency_cm-1": 55, "symmetry": "E", "allowed_in": "Raman and infrared", "gruneisen_parameter": -2.1, "slope_cm-1_per_GPa": -2.6, "kinetic_energy_and_motion": "Te 69%, Zn 21%"}, {"frequency_cm-1": 135, "symmetry": "A1", "allowed_in": "Raman", "gruneisen_parameter": 1.3, "slope_cm-1_per_GPa": 3.9, "kinetic_energy_and_motion": "Te 100%"}, {"frequency_cm-1": 165, "symmetry": "E", "allowed_in": "Raman and infrared", "gruneisen_parameter": 2.1, "slope_cm-1_per_GPa": 7.8, "kinetic_energy_and_motion": "Zn 60%, Te 40%; stretches Zn–Te"}, {"frequency_cm-1": 173, "symmetry": "B2", "allowed_in": "Raman and infrared", "gruneisen_parameter": 1.39, "slope_cm-1_per_GPa": 5.4, "kinetic_energy_and_motion": "Zn 79%, Te 21%; stretches Zn–Te"}, {"frequency_cm-1": 249, "symmetry": "E", "allowed_in": "Raman and infrared", "gruneisen_parameter": 1.57, "slope_cm-1_per_GPa": 8.7, "kinetic_energy_and_motion": "Mg 83%, Te 17%; stretches Mg–Te"}, {"frequency_cm-1": 280, "symmetry": "B2", "allowed_in": "Raman and infrared", "gruneisen_parameter": 1.36, "slope_cm-1_per_GPa": 8.5, "kinetic_energy_and_motion": "Mg 93%; stretches Mg–Te"}], "bulk_modulus_GPa": 45, "percent_change_of_axes_for_1_percent_of_volume": {"a": 0.36, "c": 0.29}}, "structure": {"cell": {"a": 4.409, "c": 6.319}, "sites": [["Mg", "1a", 0, 0, 0], ["Zn", "1c", 0.5, 0.5, 0.5], ["Te", "2g", 0, 0.5, 0.2651]], "relaxed_in": "r²SCAN+rVV10", "starting_structure": "a calculated one, made by putting other elements into a structure from the Materials Project or the Crystallography Open Database and relaxing it with the learned potential PET-OMat"}, "ground_state": {"method": "r²SCAN+rVV10", "program": "dft", "energy_above_hull_meV_per_atom": 21, "magnetic_order": "none"}, "notes_on_the_results": {"notes": ["A separate calculation of its harmonic spectrum, by frozen waves, found no imaginary mode at its own wavevectors.", "The remaining notes are on the crystal's structure and ground state.", "Another structure of this formula, one from Alexandria in space group I-42d, lies 6 meV per atom below the crystal."]}, "run_times": {"this_property": ["r²SCAN+rVV10 relaxation in a fixed cell, 5 runs (4 atoms, 294 k-points): from 10 s (1 step) to 16 s (3 steps) on 4 vCPUs (AMD EPYC), summing to 58 s.", "r²SCAN+rVV10 finite-difference Γ-point phonons with their ground state, 3 runs (4 atoms, 108 k-points): 53 s each on 4 vCPUs (Intel Xeon), summing to 2.6 min.", "Together these used 14 vCPU-minutes."]}}